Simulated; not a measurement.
{"formula": "TaMnGa", "space_group": "Imma", "property": "magnetocrystalline anisotropy and orbital moments", "method": {"name": "r²SCAN with spin–orbit coupling, in the projected form, by second variation, summed by tetrahedra, without the spins' canting", "program": "dft", "known_error": "On 20 ferromagnetic metals in our tests, given their measured structures and orders, it had the measured easy direction for 16 and the anisotropy constant within a factor of two for 10, but another order can reverse its sign. r²SCAN has no unique form for spins that can tilt. On 60 random magnets with small cells, in the DFT code but with smearing, older PAW data and coarser k-meshes, the spin–orbit part in its multicollinear form, which we trust less, differed from the projected form's by a median of 21%, and had the other sign for 6."}, "notes": ["With so heavy an element, second variation can be a third off a self-consistent result.", "The anisotropy is for 0 K, and includes the dipolar energy. We haven't tested the orbital moments against measurements.", "The remaining notes are on the crystal's structure and ground state.", "r²SCAN can give a metal moments that are too large, or that the real one lacks, and can choose the wrong order.", "r²SCAN's large moments on Mn made several metals' volumes over 5% too large in our tests."], "values": {"anisotropy_constant_MJ_per_m3": 5.4, "anisotropy_energy_meV_per_magnetic_atom": 1.5, "easy_axis": "b", "hard_axis": "a", "direction_is_clear_of_the_k_point_error": true, "orbital_moments_μB": {"spins along b": {"Mn": -0.01}, "spins along c": {"Mn": -0.007}}}, "structure": {"cell": {"a": 4.925, "b": 5.103, "c": 7.098}, "sites": [["Ta", "4e", 0, 0.25, 0.6299], ["Mn", "4c", 0.25, 0.25, 0.25], ["Ga", "4a", 0, 0, 0]], "relaxed_in": "r²SCAN", "starting_structure": "a calculated one from the Alexandria database"}, "ground_state": {"method": "r²SCAN", "program": "dft", "energy_above_hull_meV_per_atom": 17, "magnetic_order": "antiferromagnetic"}, "notes_on_the_results": {"notes": ["In the calculated order, spins are opposed in all of the Mn–Mn pairs at 2.46 Å. The real crystal's pattern can be another.", "Spin–orbit coupling is added to the collinear state by second variation. In r²SCAN the spin moments within atomic spheres are Mn ±3.07 μB.", "The easiest direction is b. Spins along c cost 1.50 meV per magnetic atom more, and along a, the hardest, 1.68. The barrier between the first two is K = 5.40 MJ/m³, to within about 0.07 from the k-points and how they are summed.", "In meV per magnetic atom, the energy along c less that along b is made of +1.50 from spin–orbit coupling in second variation with smearing, +0.00 from removing the smearing and +0.00 from the dipolar fields between the atoms (without a sample's shape). Half the change in each element's spin–orbit energy is Ta +1.49, Mn +0.03, Ga +0.04. That splits what two elements cause together equally between them, and would add up to the first part if second order were exact.", "Orbital moments are means over a site's atoms, projected on orthogonalised (Löwdin) atomic orbitals, in second variation, and positive where parallel to the atom's spin.", "The dipolar part is summed over the spin density of the run without spin–orbit coupling. It leaves out each atom's field on itself, taking an atom to be all the points that lie nearest to it.", "In its projected form, r²SCAN sees the spin density only along the direction that is being tested, so a tilt of the spins away from that direction has no exchange field. Symmetry lets the spins cant when they lie along some of these directions. The projected form leaves out the energy of that canting, which can exceed the whole anisotropy, and reverse its sign.", "The finest k-mesh has 1,728 points. The directions' energies are summed on it by tetrahedra, which have no smearing but converge more slowly with the k-mesh. The density, the spin and orbital moments and the elements' shares have a Gaussian smearing of 0.1 eV. The PAW data and the cutoff, of 528 eV, are the defaults of the DFT code."]}, "run_times": {"this_property": ["r²SCAN single point (12 atoms, 216 k-points, spin-polarised): 64 s on 4 vCPUs (Intel Xeon).", "NumPy and SciPy, dipolar sum over the spin density: 9 s on 4 vCPUs (Intel Xeon).", "r²SCAN single point with force-theorem magnetic anisotropy, continued from the converged state (12 atoms, 216 k-points, 1,728-point k-mesh for the non-self-consistent bands, spin-polarised): 10 min on 4 vCPUs (Intel Xeon).", "Together these used 47 vCPU-minutes."]}}